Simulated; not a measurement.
{"formula": "Zr3IrCu2Al3", "space_group": "P-62m", "property": "Bader charges", "method": {"name": "r²SCAN, with Bader's analysis of the density", "program": "our DFT code", "known_error": "In our tests on over 100 crystals, our DFT code's and VASP's mean charges of an element differed by 0.01 e in the median, and by about 0.3 e at most, in perchlorates, where our DFT code's match a calculation with all the electrons."}, "notes": ["A Bader charge is not an oxidation state: in a salt it's usually smaller, and in an alloy it also counts how the atoms share the space.", "Our own script averages the atoms' charges, and gives any maximum of the density on a bond between two like atoms of a non-metal or metalloid to those atoms.", "Electrons between the atoms, as in an electride, count as an atom's unless the density has a maximum there.", "The values leave out spin–orbit coupling."], "structure": {"cell": {"a": 6.563, "c": 4.068}, "sites": [["Zr", "3f", 0.4181, 0, 0], ["Ir", "1a", 0, 0, 0], ["Cu", "2d", "1/3", "2/3", 0.5], ["Al", "3g", 0.754, 0, 0.5]], "relaxed_in": "r²SCAN", "starting_structure": "a calculated one from the Open Quantum Materials Database"}, "values": {"mean_charges_e": {"Zr": 1.52, "Ir": -4.14, "Cu": -2.23, "Al": 1.35}, "mean_basin_volumes_Å3": {"Zr": 14.9, "Ir": 33.4, "Cu": 22.9, "Al": 9.3}}, "ground_state": {"method": "r²SCAN", "program": "our DFT code", "energy_above_hull_meV_per_atom": 4, "magnetic_order": "none"}, "run_times": {"this_property": ["Our DFT code, r²SCAN single point with Bader charges (9 atoms, 768 k-points): 50 s on 4 vCPUs (Intel Xeon)."]}}